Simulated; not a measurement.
{"formula": "C12H32CaO19", "space_group": "C2", "property": "band gap", "method": {"name": "HSE06, without phonons or spin–orbit coupling, but for the values that name the coupling", "program": "dft", "known_error": "In our tests on crystals of molecules or rare-gas atoms, HSE06's gap was 2 to 4.6 eV narrower than our G₀W₀'s and 3.8 narrower than one measured band gap, though 0.3 above one edge of absorption."}, "notes": ["HSE06's band edges were sought on its k-mesh, at points where the ground state's bands lie at or near their edges, and where its own levels pointed to a narrower gap. So a place that symmetry doesn't fix is usually taken from those bands, and is only rough.", "Coordinates of k are in the reciprocal axes of the conventional cell."], "caution": "The crystal's structure or ground state is in some doubt; see the notes after the results.", "values": {"band_gap_eV": 6.49, "gap_type": "indirect", "valence_top_at": "zone-boundary point k = (0.5, 0.5, −0.5)", "conduction_bottom_at": "Γ", "least_direct_gap_eV": 6.57, "least_direct_gap_at": "near k = (0.06, 0.23, −0.42)", "band_gap_with_spin_orbit_eV": 6.49}, "structure": {"cell": {"a": 12.46, "b": 7.601, "c": 10.568, "beta": 94.82}, "sites": [["Ca", "2a", 0, 0.0105, 0], ["H", "4c", 0.0189, 0.9114, 0.2618], ["H", "4c", 0.0623, 0.2538, 0.3275], ["H", "4c", 0.0506, 0.3938, 0.9583], ["H", "4c", 0.001, 0.6102, 0.6219], ["H", "4c", 0.0854, 0.314, 0.5514], ["H", "4c", 0.0918, 0.5318, 0.7136], ["H", "4c", 0.1076, 0.9215, 0.7743], ["H", "4c", 0.1, 0.4957, 0.2105], ["H", "4c", 0.1199, 0.6739, 0.9744], ["H", "4c", 0.1593, 0.5176, 0.4425], ["H", "4c", 0.1881, 0.1451, 0.354], ["H", "4c", 0.1588, 0.012, 0.5597], ["H", "4c", 0.2012, 0.2136, 0.7095], ["H", "4c", 0.1758, 0.8144, 0.4075], ["H", "4c", 0.2261, 0.2006, 0.9348], ["H", "4c", 0.2187, 0.293, 0.1454], ["C", "4c", 0.1385, 0.2517, 0.3868], ["C", "4c", 0.1968, 0.4252, 0.3798], ["C", "4c", 0.1853, 0.5027, 0.2457], ["C", "4c", 0.2141, 0.7729, 0.1137], ["C", "4c", 0.2165, 0.6979, 0.2477], ["C", "4c", 0.2533, 0.466, 0.8843], ["O", "2a", 0, 0.3202, 0], ["O", "4c", 0.0382, 0.9751, 0.7876], ["O", "4c", 0.0586, 0.5249, 0.6267], ["O", "4c", 0.1207, 0.213, 0.5152], ["O", "4c", 0.1106, 0.7526, 0.0465], ["O", "4c", 0.1538, 0.5023, 0.8703], ["O", "4c", 0.1432, 0.7904, 0.3212], ["O", "4c", 0.173, 0.0793, 0.1039], ["O", "4c", 0.1937, 0.8965, 0.5733], ["O", "4c", 0.2491, 0.4113, 0.162]], "relaxed_in": "r²SCAN+rVV10", "starting_structure": "a measured one from the Crystallography Open Database"}, "ground_state": {"method": "r²SCAN+rVV10", "program": "dft", "energy_above_hull_meV_per_atom": 148, "band_gap_eV": 5.18, "magnetic_order": "none"}, "notes_on_the_results": {"notes": ["Spin–orbit coupling doesn't change the gap in r²SCAN on this structure, and so is taken not to change HSE06's.", "The remaining notes are on the crystal's structure and ground state.", "The crystal's relaxation moved far from the starting structure.", "Started from a learned potential's guess instead, DFT relaxes the crystal into another form, with space group C2 and 7.84 Å³ per atom, which is 5 meV per atom lower, and which the energy above the hull doesn't count."]}, "run_times": {"this_property": ["HSE06 single point with band energies (64 atoms, 16 k-points, bands at 5 k-points): 53 s on 16 vCPUs (AMD EPYC).", "r²SCAN single point, 2 runs (64 atoms): 9 s (24 k-points) and 20 s (75 k-points) on 16 vCPUs (AMD EPYC).", "r²SCAN single point with band energies, 2 runs (64 atoms, 24 k-points): 18 s (bands at 31 k-points) and 31 s (bands at 54 k-points) on 16 vCPUs (AMD EPYC).", "r²SCAN+SOC single point with band energies (64 atoms, 24 k-points, with a search for the band edges over many further k-points): 1.7 min on 16 vCPUs (AMD EPYC).", "Together these used 62 vCPU-minutes.", "Of these, the runs added for a study of the band edges with spin–orbit coupling (methods run: r²SCAN, r²SCAN+SOC) used 48 vCPU-minutes.", "A calculation may also rest on runs that weren't added for it."]}}